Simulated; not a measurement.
{"formula": "NaVSe2", "space_group": "R-3m", "property": "optical response and colour of a metal", "method": {"name": "r²SCAN", "program": "dft", "known_error": "In our tests on 21 metals, its reflectance near 633 nm missed the measured one by 4 percentage points in the median, but by 19 to 28 in copper, TiN and AuAl₂, and in an earlier test by 38 in VN."}, "notes": ["The spectrum is that of independent particles, without local fields or spin–orbit coupling. The free electrons' damping isn't calculated, but taken as 0.1 eV. The transitions between bands are smeared by 0.1 eV, and their lifetimes, which would smooth peaks and dips, are left out.", "A reflectance is a flat surface's at normal incidence, and the colour is that of its mirror reflection in daylight. They and ε are means over polarisations. The film is free-standing and has that mean ε, and the sunlight is AM1.5G. The sphere is far smaller than the wavelength, and a value for a range is a mean over photon energy.", "These are the figures of the magnetic order that is given, and can change much with that order. The plasma energy and colour can be far off if the moments are false. Its magnetic order, with its orbitals, has less symmetry than the structure, and so adds to any difference between polarisations. Domains, or warmth, would average that part out.", "The remaining notes are on the crystal's structure and ground state.", "Without a U, r²SCAN can turn an insulating sulfide or selenide with moments into a metal, as r²SCAN did GaV₄S₈ in our tests, though most such metals had no gap in HSE06 either.", "r²SCAN can give a metal moments that are too large, or that the real one lacks, and can choose the wrong order."], "caution": "Some of these results are doubtful; see the notes after them.", "values": {"unscreened_plasma_energy_of_free_electrons_eV": null, "polarisation_of_plasmon_and_onset": "none, as they are those of the mean ε", "lowest_plasmon_eV": null, "interband_onset_eV": null, "reflectance_percent": {"450 nm": 29, "550 nm": 28, "633 nm": 28, "650 nm": 28}, "permittivity_at_633_nm": {"ε1": 9.1, "ε2": 3.9}, "interband_ε2": {"0.5 eV": 6.4, "0.75 eV": 3.7, "1 eV": 3.8, "1.25 eV": 3.5, "1.5 eV": 1.3, "2 eV": 4.0, "3 eV": 5.9, "5 eV": 6.1}, "colour_CIELAB": {"L*": 60, "a*": 0, "b*": -2, "C*": 2}, "sunlight_absorbed_by_an_opaque_piece_percent": 74, "daylight_through_a_10_nm_film_percent": 59, "width_of_hyperbolic_range_eV": null, "absorption_of_a_small_sphere_in_water_um2_per_um3": {"400 to 700 nm": 7.0, "700 to 1350 nm": 2.7}, "mean_interband_ε2_from_800_to_2500_nm": 3.5}, "structure": {"cell": {"a": 3.754, "c": 20.597}, "sites": [["Na", "3a", 0, 0, 0], ["V", "3b", 0, 0, 0.5], ["Se", "6c", 0, 0, 0.2361]], "relaxed_in": "r²SCAN", "starting_structure": "a calculated one from the Materials Project"}, "ground_state": {"method": "r²SCAN", "program": "dft", "energy_above_hull_meV_per_atom": 0, "magnetic_order": "ferromagnetic", "kind_of_order_is_decided_in_this_method": false}, "notes_on_the_results": {"notes": ["In this method it is a semimetal, whose few free carriers depend on how the Fermi level is smeared. Their plasma energy comes out about 0.7 eV (0.9 across c and 0.3 along c), which is too rough to count as a value, and the plasmon gets none either.", "Up to 8 eV, the mean ε₂ of the transitions between bands has a local peak of 9.2 at 4.2 eV. It is already over 1 at 0.3 eV, the lowest energy that is looked at, so no onset is given.", "At 633 nm, depending on the polarisation, the reflectance runs from 23 to 32%, a contrast of 9 points.", "Between 0.5 and 5 eV, a small sphere of it in water absorbs with its most prominent peak at 1.29 eV, where its cross-section for each volume is 4.5 μm² per μm³ and ε is 3.6 + 5.6i for the polarisation that absorbs most. By 5 eV that cross-section has risen further, to 49. The sphere's plasmon needs ε₁ near −3.5 and a small ε₂.", "From 5.26 eV to 5.98 eV, ε₁ is negative for one polarisation and positive for another, and that is the widest of several such stretches. But to count as hyperbolic it has to be larger in size than ε₂ in both, and no such range is 0.05 eV wide. Within that stretch it comes nearest at 5.40 eV, where ε is −0.38 + 5.4i across c and 4.1 + 7.4i along c.", "The order of its spins splits polarisations that the structure makes alike, so its contrast between polarisations and any hyperbolic range may owe something to that order, and aren't given as values.", "The remaining notes are on the crystal's structure and ground state.", "The magnetic order is undecided, since an order that lay near or below parallel spins in rougher runs has no final run on this structure.", "A distortion to a lower symmetry strains the crystal by up to 1.4%, which is averaged out in the structure that is given."]}, "run_times": {"this_property": ["r²SCAN single point with independent-particle optics (4 atoms, 2,592 k-points, 30 empty bands, spin-polarised): 20 min on 16 vCPUs (AMD EPYC)."]}}